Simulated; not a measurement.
{"series": "Wet etching by HF, with no further water molecules: Ga(OH)₂(H₂O) bound to an element of group V", "what_changes": "the group that leaves", "about": "These values are gathered from the members' own records, and the series may have further members that aren't given here. A pair of members is compared in the methods that have both. The methods disagree on it if two put it in opposite orders, each by more than any stated margin, and it's otherwise too close to tell if one is within that margin. Signs are counted likewise. A percentage is null where the mean size is within the margin. Agreement between methods doesn't show that they're right.", "quantities": [{"quantity": "the free-energy barrier at 25 °C, in kJ/mol, as the largest rise from the separate reactants, their complex or an intermediate", "methods_and_checks": ["Each cluster is a free molecule, whose name gives the bond that breaks after a dash, or as atoms 1 and 2 of its SMILES, and one step's rate isn't a film's etch rate. The functionals' values are def2-TZVPD single points by PySCF 2.15.1, in SMD water unless another continuum is named, on B3LYP-D4's structures, which a learned potential proposed, and with B3LYP-D4's vibrations. Any CCSD(T) is Psi4 1.11's DLPNO, with MP2's correction to the basis limit and ωB97M-V's solvation. The separate reactants are the cluster alone, and the etchant with its waters, each at 1 mol/L but for water, which is pure. Every method's barrier is along the path whose top is the lowest found by ωB97M-V, though it may start from a minimum beside that path, and every method's highest free energy is on that same path, which needn't be the lowest by the other methods. These calculations missed their check against measurements. ωB97M-V's barriers are 13 kJ/mol (17%) off on average for molecules in water, and order 49 of 53 clearly different pairs rightly, but its differences are about as far off as the measured ones are large. Against films' etch rates it's 27 kJ/mol (30%) off for Si, Ge and their compounds, and 44 (54%) too low for metals' oxides. It orders only 24 of 35 clear pairs of films rightly, and wrongly makes nitride faster than silica in dilute HF, and Ge slower than Si in H₂O₂.", "A metal starts with at most four neighbours here, fewer than it has in many solids, and so may react far more easily than its film. Its levels include its uptake of water, which is taken to be fast, so they aren't like for like with a nonmetal's. It can take up only the case's own few waters, which it shares with any second metal, so it may still have too few."], "members": [{"member": "Ga(OH)₂(H₂O)–PH₂", "note": "Binding first.", "ωB97M-V": 81.0, "PBE0-D3(BJ)": 67.9, "r²SCAN-D4": 63.0, "LC-ωPBE-D3(BJ)": 65.8, "CCSD(T)": 82.7, "ωB97M-V in C-PCM": 82.2}, {"member": "Ga(OH)₂(H₂O)–AsH₂", "note": "Binding first. Its record lists a doubt.", "ωB97M-V": 88.3, "PBE0-D3(BJ)": 77.5, "r²SCAN-D4": 74.0, "LC-ωPBE-D3(BJ)": 72.3, "CCSD(T)": 94.9, "ωB97M-V in C-PCM": 100.6}], "agreement": {"margin": 4.0, "all methods": {"on_each_member's_sign": {"agree": 2, "disagree": 0}, "on_each_pair's_order": {"agree": 1, "disagree": 0}}, "PBE0-D3(BJ) against ωB97M-V": {"on_each_member's_sign": {"agree": 2, "disagree": 0}, "on_each_pair's_order": {"agree": 1, "disagree": 0}, "mean_difference": -11.9, "mean_absolute_difference_as_percent_of_the_mean_size": 14.1, "mean_absolute_difference_in_changes_between_members_as_percent_of_their_mean_size": 31.5}, "r²SCAN-D4 against ωB97M-V": {"on_each_member's_sign": {"agree": 2, "disagree": 0}, "on_each_pair's_order": {"agree": 1, "disagree": 0}, "mean_difference": -16.1, "mean_absolute_difference_as_percent_of_the_mean_size": 19.1, "mean_absolute_difference_in_changes_between_members_as_percent_of_their_mean_size": 50.7}, "LC-ωPBE-D3(BJ) against ωB97M-V": {"on_each_member's_sign": {"agree": 2, "disagree": 0}, "on_each_pair's_order": {"agree": 1, "disagree": 0}, "mean_difference": -15.6, "mean_absolute_difference_as_percent_of_the_mean_size": 18.4, "mean_absolute_difference_in_changes_between_members_as_percent_of_their_mean_size": 11.0}, "CCSD(T) against ωB97M-V": {"on_each_member's_sign": {"agree": 2, "disagree": 0}, "on_each_pair's_order": {"agree": 1, "disagree": 0}, "mean_difference": 4.15, "mean_absolute_difference_as_percent_of_the_mean_size": 4.9, "mean_absolute_difference_in_changes_between_members_as_percent_of_their_mean_size": 67.1}, "ωB97M-V in C-PCM against ωB97M-V": {"on_each_member's_sign": {"agree": 2, "disagree": 0}, "on_each_pair's_order": {"agree": 1, "disagree": 0}, "mean_difference": 6.75, "mean_absolute_difference_as_percent_of_the_mean_size": 8.0, "mean_absolute_difference_in_changes_between_members_as_percent_of_their_mean_size": 152.1}}}, {"quantity": "the path's highest free energy above the separate reactants at 25 °C, in kJ/mol", "methods_and_checks": ["Each cluster is a free molecule, whose name gives the bond that breaks after a dash, or as atoms 1 and 2 of its SMILES, and one step's rate isn't a film's etch rate. The functionals' values are def2-TZVPD single points by PySCF 2.15.1, in SMD water unless another continuum is named, on B3LYP-D4's structures, which a learned potential proposed, and with B3LYP-D4's vibrations. Any CCSD(T) is Psi4 1.11's DLPNO, with MP2's correction to the basis limit and ωB97M-V's solvation. The separate reactants are the cluster alone, and the etchant with its waters, each at 1 mol/L but for water, which is pure. Every method's barrier is along the path whose top is the lowest found by ωB97M-V, though it may start from a minimum beside that path, and every method's highest free energy is on that same path, which needn't be the lowest by the other methods. These calculations missed their check against measurements. ωB97M-V's barriers are 13 kJ/mol (17%) off on average for molecules in water, and order 49 of 53 clearly different pairs rightly, but its differences are about as far off as the measured ones are large. Against films' etch rates it's 27 kJ/mol (30%) off for Si, Ge and their compounds, and 44 (54%) too low for metals' oxides. It orders only 24 of 35 clear pairs of films rightly, and wrongly makes nitride faster than silica in dilute HF, and Ge slower than Si in H₂O₂.", "A metal starts with at most four neighbours here, fewer than it has in many solids, and so may react far more easily than its film. Its levels include its uptake of water, which is taken to be fast, so they aren't like for like with a nonmetal's. It can take up only the case's own few waters, which it shares with any second metal, so it may still have too few."], "members": [{"member": "Ga(OH)₂(H₂O)–PH₂", "ωB97M-V": 41.9, "PBE0-D3(BJ)": 25.5, "r²SCAN-D4": 16.4, "LC-ωPBE-D3(BJ)": 27.9, "CCSD(T)": 50.9, "ωB97M-V in C-PCM": 37.5}, {"member": "Ga(OH)₂(H₂O)–AsH₂", "ωB97M-V": 50.5, "PBE0-D3(BJ)": 36.4, "r²SCAN-D4": 28.6, "LC-ωPBE-D3(BJ)": 36.1, "CCSD(T)": 64.5, "ωB97M-V in C-PCM": 58.4}], "agreement": {"margin": 4.0, "all methods": {"on_each_member's_sign": {"agree": 2, "disagree": 0}, "on_each_pair's_order": {"agree": 1, "disagree": 0}}, "PBE0-D3(BJ) against ωB97M-V": {"on_each_member's_sign": {"agree": 2, "disagree": 0}, "on_each_pair's_order": {"agree": 1, "disagree": 0}, "mean_difference": -15.2, "mean_absolute_difference_as_percent_of_the_mean_size": 33.0, "mean_absolute_difference_in_changes_between_members_as_percent_of_their_mean_size": 26.7}, "r²SCAN-D4 against ωB97M-V": {"on_each_member's_sign": {"agree": 2, "disagree": 0}, "on_each_pair's_order": {"agree": 1, "disagree": 0}, "mean_difference": -23.7, "mean_absolute_difference_as_percent_of_the_mean_size": 51.3, "mean_absolute_difference_in_changes_between_members_as_percent_of_their_mean_size": 41.9}, "LC-ωPBE-D3(BJ) against ωB97M-V": {"on_each_member's_sign": {"agree": 2, "disagree": 0}, "on_each_pair's_order": {"agree": 1, "disagree": 0}, "mean_difference": -14.2, "mean_absolute_difference_as_percent_of_the_mean_size": 30.7, "mean_absolute_difference_in_changes_between_members_as_percent_of_their_mean_size": 4.7}, "CCSD(T) against ωB97M-V": {"on_each_member's_sign": {"agree": 2, "disagree": 0}, "on_each_pair's_order": {"agree": 1, "disagree": 0}, "mean_difference": 11.5, "mean_absolute_difference_as_percent_of_the_mean_size": 24.9, "mean_absolute_difference_in_changes_between_members_as_percent_of_their_mean_size": 58.1}, "ωB97M-V in C-PCM against ωB97M-V": {"on_each_member's_sign": {"agree": 2, "disagree": 0}, "on_each_pair's_order": {"agree": 1, "disagree": 0}, "mean_difference": 1.75, "mean_absolute_difference_as_percent_of_the_mean_size": 13.3, "mean_absolute_difference_in_changes_between_members_as_percent_of_their_mean_size": 143.0}}}, {"quantity": "the free energy of the whole reaction with the neutral reagent, between separate molecules with no explicit water at 25 °C, in kJ/mol", "methods_and_checks": ["Each cluster is a free molecule, whose name gives the bond that breaks after a dash, or as atoms 1 and 2 of its SMILES, and one step's rate isn't a film's etch rate. The functionals' values are def2-TZVPD single points by PySCF 2.15.1, in SMD water unless another continuum is named, on B3LYP-D4's structures, which a learned potential proposed, and with B3LYP-D4's vibrations. Any CCSD(T) is Psi4 1.11's DLPNO, with MP2's correction to the basis limit and ωB97M-V's solvation. The separate reactants are the cluster alone, and the etchant with its waters, each at 1 mol/L but for water, which is pure.", "Against eight measured equilibria, ωB97M-V's net reactions are 28 kJ/mol (109%) too favourable for the four in which HF replaces a borate's OH, and 6 (47%) off on average for the rest.", "Against the NBS tables (Wagman et al., J. Phys. Chem. Ref. Data 11, Suppl. 2, 1982), ωB97M-V in SMD hydrates a lone HF 14 kJ/mol (43%) too weakly, and a water 4 kJ/mol (16%) too strongly, which by itself makes the side with HF too high."], "members": [{"member": "Ga(OH)₂(H₂O)–PH₂", "ωB97M-V": -60.4, "PBE0-D3(BJ)": -49.2, "r²SCAN-D4": -60.1, "LC-ωPBE-D3(BJ)": -59.2, "CCSD(T)": -55.8, "ωB97M-V in C-PCM": -59.9}, {"member": "Ga(OH)₂(H₂O)–AsH₂", "ωB97M-V": -44.9, "PBE0-D3(BJ)": -34.4, "r²SCAN-D4": -46.0, "LC-ωPBE-D3(BJ)": -45.8, "CCSD(T)": -40.4, "ωB97M-V in C-PCM": -43.2}], "agreement": {"margin": 4.0, "all methods": {"on_each_member's_sign": {"agree": 2, "disagree": 0}, "on_each_pair's_order": {"agree": 1, "disagree": 0}}, "PBE0-D3(BJ) against ωB97M-V": {"on_each_member's_sign": {"agree": 2, "disagree": 0}, "on_each_pair's_order": {"agree": 1, "disagree": 0}, "mean_difference": 10.8, "mean_absolute_difference_as_percent_of_the_mean_size": 20.6, "mean_absolute_difference_in_changes_between_members_as_percent_of_their_mean_size": 4.5}, "r²SCAN-D4 against ωB97M-V": {"on_each_member's_sign": {"agree": 2, "disagree": 0}, "on_each_pair's_order": {"agree": 1, "disagree": 0}, "mean_difference": -0.4, "mean_absolute_difference_as_percent_of_the_mean_size": 1.3, "mean_absolute_difference_in_changes_between_members_as_percent_of_their_mean_size": 9.0}, "LC-ωPBE-D3(BJ) against ωB97M-V": {"on_each_member's_sign": {"agree": 2, "disagree": 0}, "on_each_pair's_order": {"agree": 1, "disagree": 0}, "mean_difference": 0.15, "mean_absolute_difference_as_percent_of_the_mean_size": 2.0, "mean_absolute_difference_in_changes_between_members_as_percent_of_their_mean_size": 13.5}, "CCSD(T) against ωB97M-V": {"on_each_member's_sign": {"agree": 2, "disagree": 0}, "on_each_pair's_order": {"agree": 1, "disagree": 0}, "mean_difference": 4.55, "mean_absolute_difference_as_percent_of_the_mean_size": 8.6, "mean_absolute_difference_in_changes_between_members_as_percent_of_their_mean_size": 0.6}, "ωB97M-V in C-PCM against ωB97M-V": {"on_each_member's_sign": {"agree": 2, "disagree": 0}, "on_each_pair's_order": {"agree": 1, "disagree": 0}, "mean_difference": 1.1, "mean_absolute_difference_as_percent_of_the_mean_size": 2.1, "mean_absolute_difference_in_changes_between_members_as_percent_of_their_mean_size": 7.7}}}]}